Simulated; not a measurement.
{"formula": "Ag2SnTeSe2", "space_group": "Cmc2_1", "property": "point defect", "of": {"defect": "Sb on Sn's site"}, "method": {"name": "DD-RSH-CAM supercell at one k-point, with the atoms held where r²SCAN+rVV10 left them after a search in PBEsol, and corrected for its size", "program": "VASP 6.6.1, with our DFT code for the band gap and the permittivities, and pydefect 0.10.1 for the correction", "known_error": "Seventeen donors' levels were 0.19 eV from measured ones on average, but the six deeper than 0.1 eV were 0.4 off and the worst 1.7."}, "notes": ["Those differ slightly, which adds to the error of any difference between the runs, and can by itself fail a check.", "Charges from +1 to −1 were calculated, in a supercell of 48 atoms whose images lie 10.5 Å apart. There, at one mean-value k-point, away from Γ, VASP relaxed eleven defect structures with PBEsol, and then, with r²SCAN+rVV10, the best at each charge that the defect held. A relaxation stops, often at its first step in the second functional, once it is predicted to gain under 4 meV more in the first or 8 meV in the second, and that gain is counted. One that runs out of steps may have up to 50 meV left. The size correction (after Kumagai and Oba) uses a static permittivity of 10.7 to 12.9 by axis, from our DFT code's perturbation theory with r²SCAN. That functional gives this crystal a direct gap of only 0.27 eV, so the permittivity is a rough one, from a coarse k-mesh that avoids the points of high symmetry.", "Only the nearest neighbours are listed, so longer bonds may be left out.", "The remaining notes are on the crystal's structure and ground state.", "The ground state's two gaps alone don't show whether spin–orbit coupling has inverted the bands.", "r²SCAN+rVV10 puts Cu's and Ag's filled d levels too high, so such a compound's gap is typically 0.6 to 1.1 eV too narrow, and can close."], "caution": "Some of these results are doubtful; see the notes after them.", "values": {"host_band_gap_eV": 0.98, "stable_charges": [1, 0, -1], "transition_levels": [{"charges": "+1/0", "above_valence_band_eV": 0.57, "below_conduction_band_eV": 0.42}, {"charges": "0/-1", "above_valence_band_eV": 0.61, "below_conduction_band_eV": 0.38}]}, "structure": {"cell": {"a": 12.781, "b": 7.557, "c": 7.246}, "sites": [["Ag", "8b", 0.1724, 0.1549, 0], ["Sn", "4a", 0, 0.3161, 0.4534], ["Te", "4a", 0, 0.3271, 0.8446], ["Se", "8b", 0.1682, 0.1672, 0.3611]], "relaxed_in": "r²SCAN+rVV10", "starting_structure": "a calculated one from the Alexandria database"}, "ground_state": {"method": "r²SCAN+rVV10", "program": "our DFT code", "energy_above_hull_meV_per_atom": 61, "magnetic_order": "none"}, "notes_on_the_results": {"notes": ["VASP then ran DD-RSH-CAM on three of the defect's structures and on the perfect cell, with the atoms held. Those are the states that were stable in r²SCAN or might become so, and the hybrid hasn't tested any other charge. The valence-band top is the perfect cell's highest level, moved by r²SCAN's step from its k-point to the true top, and the gap of 1.0 eV is DD-RSH-CAM's by our DFT code. These values leave out spin–orbit coupling, which narrows the ground state's gap by 0.09 eV. DD-RSH-CAM's share of exact exchange falls from 100% at short range to 9% at long range, which is the inverse of the crystal's electronic permittivity, and is half way between at 0.4 Å.", "As the Fermi level rises through the gap, the defect's charge goes from +1 to 0, then −1. (+1/0) lies 0.57 eV above the valence-band top and 0.42 eV below the conduction-band bottom. (0/−1) lies 0.61 eV above the valence-band top and 0.38 eV below the conduction-band bottom.", "Counting from the valence-band top, the study from r²SCAN+rVV10's energies, in HSE06's gap of 0.7 eV, has (+1/0) at 0.33 eV; (0/−1) at 0.45 eV. That puts (+1/0) 0.42 eV and (0/−1) 0.30 eV below HSE06's conduction-band bottom.", "At a charge of +1, it has 2 Se at 2.53 Å and 2 Te at 2.83 to 2.86 Å, where Sn had 2 Se at 2.52 Å and 2 Te at 2.81 to 2.84 Å. At a charge of 0, with one unpaired electron and 83% of the atoms' spin on two Te, two Se and one Sb, it has 2 Se at 2.57 Å and 2 Te at 2.93 to 2.98 Å, where Sn had 2 Se at 2.52 Å and 2 Te at 2.81 to 2.84 Å. At a charge of −1, it has 2 Se at 2.57 Å and 1 Te at 2.87 Å, where Sn had 2 Se at 2.52 Å and 2 Te at 2.81 to 2.84 Å (of which 1 Te is now 3.41 Å away), and lies 0.3 Å off the site, and one Te atom has moved 0.9 Å away from the defect's site.", "At a charge of −1, DD-RSH-CAM leaves a force of 0.8 eV/Å, net of any in the perfect cell, on an atom, so that state might gain up to some tenths of an eV by relaxing.", "Not every starting structure settled in the search for a distortion that traps an electron at a charge of +1, so a lower state at a charge of 0 may have been missed.", "The charge 0 is stable by only 0.02 eV, which is within this method's error, so it may not be stable at all."]}, "run_times": {"this_property": ["Our DFT code, r²SCAN DFPT permittivity and Born charges with their ground state (12 atoms, 5×5×5 k-mesh, further k-points of its own for the field's response): 10 min on 4 vCPUs (Intel Xeon 6975P-C).", "Our DFT code, RPA@r²SCAN dielectric matrix at one q-point with its ground state (12 atoms, 2 k-points, 1,460 empty bands, 150 eV screening cutoff): 41 s on 16 vCPUs (AMD EPYC).", "Our DFT code, DD-RSH-CAM single point, 2 runs (12 atoms, 60 k-points): 4.2 to 5.5 min each on 16 vCPUs (AMD EPYC).", "Our DFT code, DD-RSH-CAM's screened stand-in single point with band energies, 2 runs (12 atoms, 60 k-points): 5.1 min (bands at 2 k-points) and 6.3 min (bands at 5 k-points) on 16 vCPUs (AMD EPYC).", "Our DFT code, r²SCAN single point, 2 runs (12 atoms): 8 s (36 k-points) and 26 s (5×5×5 k-mesh) on 4 vCPUs.", "Our DFT code, r²SCAN single point with band energies, 3 runs (12 atoms, 72 k-points): from 17 s (bands at 4 k-points) to 1.8 min (bands at 76 k-points) on 4 vCPUs (Intel Xeon), summing to 2.4 min.", "Our DFT code, HSE06 single point with band energies, 2 runs (12 atoms, 60 k-points): 3.6 min (bands at 2 k-points) and 4.6 min (bands at 5 k-points) on 16 vCPUs (AMD EPYC).", "Our DFT code, HSE06 single point (12 atoms, 60 k-points): 3.1 min on 16 vCPUs (AMD EPYC).", "Our DFT code, r²SCAN single point with band energies (12 atoms, 64 k-points, bands at 4 k-points): 22 s on 4 vCPUs (AMD EPYC).", "Our DFT code, r²SCAN DFPT permittivity and Born charges with their ground state (12 atoms, 3×3×3 k-mesh): 4.0 min on 16 vCPUs (AMD EPYC).", "Our DFT code, r²SCAN DFPT Γ-point phonons with their ground state (12 atoms, 3×3×3 k-mesh): 17 min on 16 vCPUs (AMD EPYC).", "pydefect, finite-size charge corrections, 18 runs: 2 to 3 s each on 4 vCPUs (AMD EPYC), summing to 44 s.", "Its runs, timed or not, include those on the perfect crystal, and the semilocal search for the defect's structures."]}}